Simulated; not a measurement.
{"formula": "GdFeO4", "space_group": "I4_1/amd", "property": "band gap", "method": {"name": "HSE06, without phonons or spin–orbit coupling", "program": "dft", "known_error": "In our tests on 44 magnetic insulators of 3d metals, HSE06 missed the measured gap, mostly an edge of absorption, by 0.7 eV on average, and was usually too wide."}, "notes": ["The least direct gap is taken within one spin.", "HSE06's band edges were sought on its k-mesh, at points where the ground state's bands lie at or near their edges, and where its own levels pointed to a narrower gap. So a place that symmetry doesn't fix is usually taken from those bands, and is only rough.", "HSE06 can hold up moments and open a false gap in a compound that is really a metal, as many with one d electron or a mixed valence are.", "HSE06 with spin–orbit coupling isn't set up here for magnets.", "Coordinates of k are in the reciprocal axes of the conventional cell.", "The remaining notes are on the crystal's structure and ground state.", "r²SCAN+U can choose the wrong magnetic order, or give one to a crystal that really has none."], "caution": "The crystal's structure or ground state is in some doubt; see the notes after the results.", "structure": {"origin_choice": 2, "cell": {"a": 7.133, "c": 6.42}, "sites": [["Gd", "4a", 0, 0.75, 0.125], ["Fe", "4b", 0, 0.25, 0.375], ["O", "16h", 0, 0.0753, 0.1917]], "relaxed_in": "r²SCAN+U (U = 2.5 eV on Fe)", "starting_structure": "a guess, made by putting other elements into a structure that a learned potential had relaxed, and scaling its cell"}, "values": {"band_gap_eV": 1.59, "gap_type": "indirect", "valence_top_at": "Γ", "conduction_bottom_at": "near k = (0.67, 0, 0)", "least_direct_gap_eV": 1.99, "least_direct_gap_at": "near k = (0.33, 0.33, 0)", "band_gap_with_spin_orbit_eV": null, "sizes_of_the_largest_moments_within_atomic_spheres_μB": {"Gd": 6.9, "Fe": 2.33}}, "ground_state": {"method": "r²SCAN+U", "program": "dft", "energy_above_hull_meV_per_atom": 201, "band_gap_eV": 0.32, "magnetic_order": "ferromagnetic"}, "notes_on_the_results": {"notes": ["Both edges belong to the majority spin.", "The remaining notes are on the crystal's structure and ground state.", "The gap depends on the magnetic order: on the k-points of the final runs in r²SCAN+U, an order with opposed spins at +7.2 meV per Gd or Fe atom has a gap about 0.4 eV wider than the given order's."]}, "run_times": {"this_property": ["HSE06 single point with band energies, 2 runs (12 atoms, 45 k-points, spin-polarised): 27 s (bands at 1 k-point) and 40 s (bands at 7 k-points) on 16 vCPUs (Intel Xeon)."]}}